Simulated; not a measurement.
{"material": "amorphous Ge₂₄Te₅₇Se₁₉", "family": "selector and phase-change alloys", "design": {"base": "Te", "second": "Ge", "second_percent": 24, "third": "Se", "third_percent": 19, "fourth": null, "fourth_percent": 0}, "nominal_atomic_percent": {"Ge": 24.0, "Se": 19.0, "Te": 57.0}, "method": "One cell of this glass, which learned potentials quenched from the melt and DFT then relaxed. One cell's values scatter about the glass's. The melts were cooled under a load, which was chosen to bring six trial glasses near their measured densities. So fast a quench leaves more disorder than a real glass has, and the composition may really crystallise or unmix. VASP then calculated the cells in r²SCAN+rVV10 at one k-point, without spin. A cell counts as relaxed if no force is over 0.15 eV/Å. A learned potential proposes how the ions follow a strain or a field, and directions in which it slides are pinned. That can leave one cell's modulus a fifth too high. The moduli are Voigt's averages, an upper bound. Neighbours are counted within 0.4 Å of the sum of their covalent radii but not across four-membered rings, and their means are over the atoms. The mean bond length averages each kind of bond's median. The formation energy is from the elements' crystals and molecules, whose runs had their own cutoff and k-meshes, with no correction. The electrons' responses are plain r²SCAN's. The spectrum is of independent electrons on a finer mesh, with the empty bands raised by HSE06's shift. Tauc's line is fitted where α is 100,000 to 400,000 per cm. The index is at 1550 nm, from that spectrum alone. The index leaves out the defects' absorption, below the Tauc gap or under 0.25 eV in r²SCAN. A nearly gapless cell's index can be a fifth from the others'.", "check_against_measurements": {"summary": "Against measurements on chalcogenide films and glasses, this method's mean error, and its root-mean-square error in a change, were: density 3% low and 4% (32 cases, and 1 with no value); Young's modulus 14% low and 20% (32 cases); index 7% high and 11% (18 cases); dielectric constant κ 4% high and 24% (8 cases, and 2 with no value); Tauc gap 22% low and 29% (27 cases). Over amorphous materials of all sorts, they were 1% high and 2% for 50 bond lengths, and 1% high and 13% for 53 coordination numbers. Between like materials the Tauc gap did no better than predicting no change. There were too few cases to judge dielectric constant κ. No formation energy or thermal conductivity was compared.", "properties": {"density": {"bar": "met", "least_change_taken_as_resolved": "10%"}, "Young's modulus": {"bar": "missed, with an error in a change of 20%, against a bar of 13% and 44% for predicting no change", "least_change_taken_as_resolved": "22%"}, "refractive index": {"bar": "missed, with an error in a change of 11%, against a bar of 3.5% and 22% for predicting no change", "least_change_taken_as_resolved": "13%"}, "mean bond length": {"bar": "missed, with an error in a change of 2.7% among films, against a bar of 2% and 22% for predicting no change", "least_change_taken_as_resolved": "4%"}, "mean coordination number": {"bar": "missed, with an error in a change of 13% (15% among films), against a bar of 10% and 69% for predicting no change", "least_change_taken_as_resolved": "17%"}}, "failed": {"Tauc gap, between like materials": "an error in a change of 29%, against a bar of 9% and 24% for predicting no change"}}, "atoms_in_the_cell": {"Ge": 24, "Se": 19, "Te": 57}, "density_g_per_cm3": 5.052, "youngs_modulus_gpa": 16.753, "mean_coordination": 2.54, "mean_bond_length_angstrom": 2.602, "formation_energy_ev_per_atom": -0.005, "bulk_modulus_gpa": 13.611, "shear_modulus_gpa": 6.469, "failures": [], "structure_from_the_learned_potential": {"cubic_cell_side_angstrom": 15.024, "positions_angstrom": {"Ge": [[13.624, 9.864, 2.562], [3.448, 13.34, 3.405], [12.557, 1.373, 4.515], [2.325, 6.989, 6.257], [13.363, 13.858, 9.012], [3.206, 0.994, 0.811], [8.199, 5.026, 2.182], [0.78, 9.869, 7.043], [3.981, 1.978, 8.498], [2.698, 3.593, 13.499], [1.816, 7.238, 14.463], [13.141, 7.895, 5.79], [5.014, 2.6, 13.204], [6.513, 8.556, 6.342], [0.404, 2.32, 2.862], [5.933, 14.727, 6.15], [5.954, 5.536, 4.755], [11.723, 2.185, 11.082], [14.925, 12.425, 10.374], [9.412, 14.983, 5.308], [13.001, 4.818, 3.434], [5.63, 7.426, 3.194], [0.803, 12.15, 4.494], [8.089, 12.195, 7.552]], "Se": [[2.779, 2.125, 2.871], [5.795, 12.855, 7.632], [9.616, 6.382, 3.623], [14.41, 11.808, 6.352], [4.037, 1.098, 6.299], [14.703, 2.15, 5.157], [12.98, 14.425, 3.285], [6.669, 9.374, 4.081], [14.84, 11.871, 2.316], [7.374, 6.336, 6.476], [1.566, 14.387, 4.424], [1.575, 1.59, 14.196], [11.457, 3.014, 3.237], [6.965, 3.673, 3.724], [5.359, 1.957, 0.452], [15.008, 4.561, 2.19], [11.378, 0.701, 6.453], [7.834, 0.999, 6.744], [14.777, 8.504, 4.12]], "Te": [[9.13, 0.803, 2.825], [5.818, 14.36, 3.567], [2.457, 9.245, 0.952], [10.445, 5.277, 13.469], [0.992, 4.802, 12.004], [13.256, 0.13, 11.585], [10.015, 3.856, 8.139], [3.447, 0.084, 10.248], [0.209, 1.973, 10.25], [5.136, 5.253, 10.611], [8.17, 10.145, 0.358], [2.381, 7.404, 11.911], [1.215, 13.47, 12.381], [6.461, 6.529, 0.951], [3.543, 4.819, 5.181], [12.393, 3.345, 13.307], [9.425, 6.273, 9.405], [3.343, 10.359, 11.587], [14.164, 0.595, 1.343], [13.788, 8.551, 8.254], [9.079, 3.456, 0.356], [9.116, 12.416, 5.21], [1.954, 11.256, 9.171], [13.482, 5.345, 5.942], [6.14, 11.464, 14.091], [11.636, 6.584, 2.126], [3.15, 10.993, 4.443], [3.02, 7.41, 3.038], [11.136, 10.373, 3.093], [7.399, 11.636, 11.624], [8.998, 13.387, 1.573], [3.15, 13.417, 0.806], [8.262, 7.994, 13.638], [4.119, 8.766, 7.29], [5.618, 0.408, 11.869], [2.447, 5.972, 8.751], [0.617, 0.124, 8.189], [9.776, 13.065, 9.342], [10.821, 9.017, 5.461], [6.036, 3.522, 8.67], [13.197, 9.188, 0.018], [10.325, 13.133, 12.788], [5.682, 9.854, 10.149], [9.209, 1.872, 10.662], [11.648, 10.843, 8.909], [8.999, 0.535, 13.155], [0.056, 11.296, 13.867], [13.313, 10.753, 11.601], [14.222, 6.732, 14.303], [11.461, 13.115, 0.33], [8.217, 9.614, 8.01], [12.707, 3.403, 9.0], [1.738, 3.404, 8.087], [9.777, 9.174, 11.568], [3.012, 5.162, 0.494], [11.526, 6.92, 11.115], [6.75, 4.451, 12.765]]}}, "structure_relaxed_by_dft": {"cubic_cell_side_angstrom": 15.12, "positions_angstrom": {"Ge": [[13.685, 9.927, 2.638], [3.487, 13.486, 3.331], [12.628, 1.313, 4.516], [2.268, 7.292, 6.277], [13.525, 13.896, 8.995], [3.174, 1.237, 0.892], [8.154, 5.068, 2.249], [0.921, 9.953, 7.03], [4.056, 1.925, 8.576], [2.573, 3.902, 13.594], [1.34, 7.526, 13.987], [13.351, 7.883, 5.856], [4.87, 2.869, 13.379], [6.499, 8.552, 6.612], [0.368, 2.355, 2.918], [6.039, 14.764, 6.175], [5.853, 5.654, 4.754], [11.741, 2.132, 11.079], [15.059, 12.477, 10.413], [9.54, 14.882, 5.283], [13.046, 4.825, 3.45], [5.815, 7.672, 3.352], [0.823, 12.184, 4.476], [8.187, 12.126, 7.688]], "Se": [[2.736, 2.134, 3.054], [5.939, 12.977, 7.777], [9.582, 6.329, 3.715], [14.516, 11.787, 6.316], [4.175, 1.074, 6.352], [14.753, 2.138, 5.197], [13.139, 14.493, 3.262], [6.937, 9.466, 4.42], [15.033, 11.871, 2.296], [6.952, 6.203, 6.782], [1.623, 14.416, 4.49], [1.482, 1.913, 14.472], [11.519, 2.998, 3.272], [6.866, 3.744, 3.793], [5.261, 2.311, 0.557], [15.032, 4.568, 2.142], [11.525, 0.457, 6.441], [7.988, 0.921, 6.65], [14.871, 8.41, 4.035]], "Te": [[9.286, 0.618, 2.792], [5.868, 14.422, 3.569], [2.022, 9.797, 15.1], [10.422, 5.122, 13.593], [0.697, 4.742, 11.986], [13.35, 0.089, 11.524], [10.094, 3.8, 8.107], [3.433, 0.084, 10.345], [0.189, 1.901, 10.264], [5.347, 5.228, 10.679], [8.891, 9.999, 0.519], [1.886, 7.282, 11.435], [1.222, 13.447, 12.51], [6.448, 6.691, 1.063], [3.228, 5.333, 4.465], [12.372, 3.184, 13.377], [10.072, 6.476, 8.725], [2.893, 10.302, 11.537], [14.294, 0.64, 1.351], [14.15, 8.504, 8.311], [9.032, 3.457, 0.427], [8.908, 12.358, 5.208], [2.043, 11.497, 9.077], [13.641, 5.325, 5.956], [6.421, 11.141, 15.117], [11.618, 6.642, 2.237], [3.264, 11.092, 4.382], [3.198, 8.04, 3.359], [11.535, 10.879, 3.694], [6.653, 11.908, 12.491], [9.301, 13.401, 1.374], [3.222, 13.741, 0.74], [8.488, 7.93, 13.815], [4.124, 8.959, 7.513], [5.415, 0.621, 12.159], [3.008, 5.921, 8.474], [0.68, 0.08, 8.188], [10.009, 12.982, 9.326], [11.008, 8.972, 5.638], [6.207, 3.339, 8.869], [12.941, 9.342, 0.12], [10.707, 13.123, 12.758], [5.543, 9.783, 11.126], [9.226, 1.742, 10.685], [11.977, 10.699, 8.912], [9.055, 0.235, 13.068], [15.087, 11.394, 14.009], [13.472, 10.629, 11.414], [13.909, 6.9, 14.373], [11.849, 13.308, 0.18], [8.187, 9.589, 8.279], [12.789, 3.284, 8.968], [1.928, 3.411, 7.99], [10.158, 8.96, 11.807], [2.901, 5.86, 0.165], [11.641, 6.743, 11.075], [6.834, 4.485, 12.917]]}}, "run_times": ["melt and quench on a learned NEP in LAMMPS, and an anneal on PET-MAD-S 1.6, 6 runs (100 atoms): 920 to 1,927 s each on 4 vCPUs (AMD EPYC).", "r²SCAN+rVV10 relaxation in VASP, 6 runs (100 atoms): 928 to 2,955 s each on 16 vCPUs (AMD EPYC).", "r²SCAN response to a field in VASP, 2 runs (100 atoms): 3,159 to 3,818 s each on 16 vCPUs (AMD EPYC).", "r²SCAN+rVV10 force constants in VASP, 2 runs (100 atoms): 818 to 835 s each on 16 vCPUs (AMD EPYC).", "r²SCAN+rVV10 elastic constants in VASP, 6 runs (100 atoms): 864 to 2,041 s each on 16 vCPUs (AMD EPYC, Intel Xeon).", "HSE06 levels in VASP, 4 runs (100 atoms): 166 to 296 s each on 16 vCPUs (AMD EPYC, Intel Xeon).", "r²SCAN optical spectrum in VASP, 4 runs (100 atoms): 679 to 925 s each on 16 vCPUs (AMD EPYC).", "r²SCAN response to a field in VASP, with no result, 2 runs: 98 to 11,288 s each on 16 vCPUs (AMD EPYC, Intel Xeon)."]}